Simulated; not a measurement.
{"formula": "La2Mn2Si2N", "space_group": "C2/m", "property": "orbital make-up of the electronic states", "method": {"name": "r²SCAN, with Löwdin's projections of the states", "program": "our DFT code", "known_error": "In our tests on 61 crystals, our DFT code and VASP agreed within 0.05 eV on a centre and 1 point on a share nine times in ten, but another choice of orbitals often changes a share by 10 to 60% of itself, and typically moves a centre by 0.1 eV, or by 0.3 for an early metal's d and 0.7 for a metal's p."}, "notes": ["Our DFT code projects the states on free atoms' orbitals, made orthogonal by Löwdin's method, and our own script averages over energy, so counts and shares are approximate.", "A shell's centre is the mean energy of the middle 80% of its filled states, over all its element's atoms, and its marks are the means around their 10% and 90% points. Its count includes its share of the bonds, so a formally empty shell has one too.", "What a shell has below the lowest energy that is counted, as in the 2s bands of N, O and F, is left out, so its count can be short.", "Energies are from the Fermi level, and states are counted down to −12 eV. A shell may have gaps between its marks, so its centre is a mean and needn't be a level. Weight in a distant band can pull a mark far out, and the centre too.", "Densities of states are of both spins, and are converged to about 5%, except beside narrow peaks and in dips. Those at the Fermi level are averaged over about 0.1 eV, so beside a steep edge they take in its tail.", "The rest of the states lies in shells that aren't named, such as most elements' outer s, or in no orbital, as between the atoms. Most metals' empty p shells aren't projected on, so their neighbours' counts and shares take in part of that weight.", "The d shell of La is wide enough to take in part of the neighbours' states, so its weight in the filled states and at the Fermi level can be too high.", "The f shell of La is empty in the free atom, so its count is mixed in from other states, and its weight in the filled states and at the Fermi level depends much on the projection.", "The remaining notes are on the crystal's structure and ground state.", "r²SCAN can give a metal moments that are too large, or that the real one lacks, and can choose the wrong order."], "structure": {"cell": {"a": 11.27, "b": 4.085, "c": 7.304, "beta": 128.61}, "sites": [["La", "4i", 0.4382, 0, 0.7142], ["Mn", "4i", 0.1984, 0, 0.078], ["Si", "4i", 0.1458, 0, 0.6878], ["N", "2a", 0, 0, 0]], "relaxed_in": "r²SCAN", "starting_structure": "a calculated one from the Alexandria database"}, "values": {"filled_shells": {"La 5d": {"electrons_per_atom": 2.0, "centre_eV": -2.67, "lower_mark_eV": -6.8, "upper_mark_eV": -0.5}, "La 4f": {"electrons_per_atom": 0.2, "centre_eV": -1.95, "lower_mark_eV": -5.0, "upper_mark_eV": -0.3}, "Mn 3d": {"electrons_per_atom": 5.5, "centre_eV": -2.99, "lower_mark_eV": -4.7, "upper_mark_eV": -1.0}, "Si 3p": {"electrons_per_atom": 3.1, "centre_eV": -2.57, "lower_mark_eV": -4.9, "upper_mark_eV": -0.8}, "N 2p": {"electrons_per_atom": 4.1, "centre_eV": -3.92, "lower_mark_eV": -5.3, "upper_mark_eV": -1.7}}, "states_at_the_fermi_level_per_eV_per_atom": 0.28, "mean_states_per_eV_per_atom_in_ranges_from_the_fermi_level": {"−1.5 to 0 eV": 0.52, "−0.3 to 0 eV": 0.35, "0 to 0.3 eV": 0.39, "0 to 1.5 eV": 0.62}, "shares_at_the_fermi_level_percent": {"La 5d": 40, "Mn 3d": 33, "Si 3p": 13, "La 4f": 4, "N 2p": 2, "the rest": 8}, "states_at_the_fermi_level_per_eV_per_atom_of_its_element": {"La 5d": 0.39, "La 4f": 0.038, "Mn 3d": 0.32, "Si 3p": 0.12, "N 2p": 0.046}}, "ground_state": {"method": "r²SCAN", "program": "our DFT code", "energy_above_hull_meV_per_atom": 35, "magnetic_order": "antiferromagnetic"}, "notes_on_the_results": {"notes": ["Within 1.5 eV of the Fermi level the density of states, per eV and atom and averaged over about 0.1 eV, is highest (0.94) at the lower end of that range. Within 1.5 eV of the Fermi level it is lowest (0.28) at the Fermi level."]}, "run_times": {"this_property": ["Our DFT code, r²SCAN single point with density of states (14 atoms, 243 k-points, 1,734-point k-mesh for the density of states, spin-polarised): 1.9 min on 16 vCPUs (Intel Xeon)."]}}